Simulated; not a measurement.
{"step": "CHCHCHCHCHC* → CHCHCH* + CHCHC*", "face": "tetragonal MoSi₂(112)", "about": "Part of a network of reactions for the thermal atomic layer deposition of MoSi2 on itself. The slab was cut from the crystal at rev-vdW-DF2's lattice (a = 3.215, c = 7.867 Å), and is 8.3 Å thick, with its lowest 57% of atoms held and Si outermost. In rev-vdW-DF2 it had the lowest surface energy of 19 endings of 9 low-index faces that aren't polar, each in its smallest cell, at chemical potentials midway between those of the film's equilibria with its two neighbouring solids. In rev-vdW-DF2's tests of this slab with Cl, CO and an adatom, a finer k-mesh than the energies' moved an energy of adsorption by up to 0.02 eV (1.8%), a wider cell (where the site was the same) by 0.03 eV (2.3%), and more held layers by 0.09 eV (7.4%), where the percentages are of those energies' mean size. Its outer atoms shift off their symmetric places, in patterns that lie within 0.02 eV a cell of one another. The film is taken to be this form of the crystal, though it may grow in another, or be amorphous.", "method": "Plane-wave PAW DFT in our DFT code. rev-vdW-DF2 made the structures and vibrations, from starts that learned potentials proposed, and r²SCAN+rVV10, optB88-vdW and RPBE are single points on those structures. optB88-vdW is close kin to rev-vdW-DF2, so their agreement shows little, and RPBE has no dispersion, so it binds large fragments too weakly. A star marks what is adsorbed. Each fragment is alone in its cell on a clean face, where a film that grows is crowded and rough. Energies are electronic, with no zero-point energy unless they say so. The slab is Mo24Si60, with its lowest 48 atoms held, in a cell of 1.24 nm² by 25 Å, with a dipole correction. Its k-mesh is 2×2 shifted for structures and 3×3 for energies, which are extrapolated from a Gaussian smearing of 0.2 eV. Each energy had a search for lower electronic states. rev-vdW-DF2's also tested for a magnet, and the other methods have spin only where it found one. Wavenumbers are with the slab held still, so by the reduced mass the stretch of a bond to one of its atoms is too low, by up to about half where that atom is much the lighter. Reactants and products are each at their lowest found, and apart, from runs that aren't among those timed here. Atoms count as bonded within 1.22 times the sum of their covalent radii plus 0.1 Å, and hollows of different stacking aren't told apart.", "search": "The learned potential PET-MAD began 18 scans and 40 guesses with the bonds half made, and refined the lowest, which it also tried at 24 other places. Another learned potential climbed from 32 copies of the lowest tops. DFT tried 3 of the lowest paths, and a lower one may exist. Moves between sites and conformers are taken to be faster than the step. One calculator jumped between all these structures, which is the likely cause of any warning on its trajectory's energy.", "known_errors": ["Against 15 barriers of small molecules on Ru, Rh, Ir and NiAl, derived from measurements (three are those of functionals that match molecular beams, one of them RPBE), the mean absolute error was 0.41 eV (46% of the mean size) in rev-vdW-DF2, 0.50 (55%) in r²SCAN+rVV10, 0.35 (39%) in optB88-vdW and 0.16 (18%) in RPBE. On average rev-vdW-DF2 put the 7 from the gas 0.56 eV (77%) too low, the 5 splittings on the surface 0.29 eV (31%) too low and the 3 recombinations 0.28 eV (22%) too high. In rev-vdW-DF2, 29 differences between them of over 0.2 eV (0.87 on average) were 58% off, and 86% had the right sign. So rev-vdW-DF2 missed our pass mark (0.2 eV and 25%, with differences under 50% off and 85% right in sign). RPBE met it. Trends between faces are barely tested. No measured case had a halogen, a precursor or a large ligand, or was on Mo or a silicide.", "A random 162 steps were searched again on PET-MAD alone, about three times as hard and from another seed. In rev-vdW-DF2 its top was over 0.1 eV lower (about 14% of a typical barrier) in 24, and that much higher in 11. Only 10 of the lower ones were converged saddles that lead to the products, and those were at most 0.5 eV lower.", "As a test of the program alone, VASP made r²SCAN+rVV10 single points on the same structures for 1099 steps of smaller fragments without spin. Its barriers differed from our DFT code's by a mean 0.004 eV (0.6% of their mean size), and by at most 0.03."], "outcome": "The top is a saddle that was converged on DFT's forces, with a negative curvature along its mode. DFT relaxations from its two sides gave the structures before and after it. Those could stop at 0.05 eV/Å, so either may be a shelf and no true minimum.", "top_above_the_reactants_eV": {"rev-vdW-DF2": 1.5, "r²SCAN+rVV10": 1.58, "optB88-vdW": 1.51, "RPBE": 1.56, "range": "0.08 eV, 5% of their mean size (0.08 eV without RPBE)"}, "reaction_energy_eV": {"rev-vdW-DF2": -0.02, "r²SCAN+rVV10": -0.1, "optB88-vdW": 0.0, "RPBE": 0.01, "range": "0.11 eV, of values near zero (0.10 eV without RPBE)", "signs": "too near zero to tell"}, "rates": {"about": "By transition-state theory, at kT/h over the highest in free energy of the top and the two sides, with no tunnelling, diffusion or count of equivalent paths. Where two fragments meet, a constant is per site, and is to be multiplied by both coverages. The adsorbate's atoms vibrate harmonically on a rigid slab, with imaginary modes and those under 50 cm⁻¹ raised to that, which understates the entropy of what is loosely bound.", "°C": [200, 300, 400], "forward": {"rev-vdW-DF2_zero_point_change_to_the_top_eV": -0.13, "rev-vdW-DF2_prefactor_over_the_top_at_300_°C_per_s": "3.9e+12", "log10_rate_constant_per_s": {"rev-vdW-DF2": [-2.0, 0.6, 2.4], "r²SCAN+rVV10": [-2.9, -0.2, 1.8], "optB88-vdW": [-2.2, 0.5, 2.3], "RPBE": [-2.7, 0.0, 1.9], "range": [0.9, 0.8, 0.6], "range_without_RPBE": [0.9, 0.8, 0.6]}}, "backward": {"rev-vdW-DF2_zero_point_change_to_the_top_eV": -0.02, "rev-vdW-DF2_prefactor_over_the_top_at_300_°C_per_s": "7.0e+12", "log10_rate_constant_per_s": {"rev-vdW-DF2": [-3.1, -0.3, 1.7], "r²SCAN+rVV10": [-4.8, -1.7, 0.5], "optB88-vdW": [-3.0, -0.2, 1.8], "RPBE": [-3.5, -0.6, 1.4], "range": [1.8, 1.5, 1.3], "range_without_RPBE": [1.8, 1.5, 1.3]}}}, "in_rev-vdW-DF2": {"apart": {"CHCHCHCHCHC*": "C to 1 Mo and 2 Si; C to 1 Mo; C to 1 Si", "CHCHCH*": "C to 1 Mo and 1 Si; C to 1 Si", "CHCHC*": "C to 1 Mo and 2 Si; C to 1 Si"}, "along_the_path": {"before": {"eV_against_the_top_on_the_structures_mesh": -1.28, "parting_C4–C6_Å": 1.54, "bonded": "C to 1 Mo and 2 Si; C to 1 Mo and 1 Si; C to 1 Si (×3)"}, "top": {"eV_against_the_top_on_the_structures_mesh": 0.0, "parting_C4–C6_Å": 2.09, "bonded": "C to 1 Mo and 2 Si; C to 1 Si (×3)"}, "after": {"eV_against_the_top_on_the_structures_mesh": -0.53, "parting_C4–C6_Å": 2.99, "bonded": "C to 1 Mo and 2 Si; C to 1 Si (×3)"}}, "at_the_top": {"bonds_to_the_slab_Å": {"C1–Si(s)": [1.91, 1.91], "C1–Mo(s)": [2.24], "C4–Si(s)": [1.91], "C6–Si(s)": [1.92], "C10–Si(s)": [1.86]}, "own_bonds_Å": {"C1–C2": 1.44, "C2–C4": 1.42, "C6–C8": 1.45, "C8–C10": 1.36}, "bader_charge_e": -3.41, "bader_charges_e": {"C1": -1.5, "C2": 0.01, "C4": -0.66, "C6": -0.67, "C8": 0.0, "C10": -0.74}, "work_function_eV": {"clean": 4.58, "with_it": 4.16}, "d_band_centre_of_the_bonded_atoms_when_clean_eV": -0.28, "largest_move_of_a_slab_atom_Å": 0.56, "wavenumbers_cm-1": "463i 112 172 212 252 315 396 402 425 471 516 533 656 672 681 758 862 916 935 1009 1053 1098 1159 1196 1213 1309 1313 1493 2969 2980 2988 3022 3039", "structure_Å": "C1 0.00 0.00 0.67; C2 -0.65 -0.62 1.80; H3 -0.51 -0.16 2.79; C4 -1.42 -1.81 1.75; H5 -1.57 -2.29 2.72; C6 -3.49 -1.68 1.49; H7 -3.56 -2.66 1.98; C8 -3.91 -0.57 2.33; H9 -3.68 -0.67 3.39; C10 -4.54 0.55 1.89; H11 -4.78 1.34 2.61; Mo(s) 0.08 -1.16 -1.24; Si(s) -0.90 1.27 -0.43; Si(s) 1.81 0.33 0.18; Si(s) -1.33 -2.76 0.09; Si(s) -4.06 -2.01 -0.32; Si(s) -4.96 0.76 0.09"}}, "run_times": ["a search for a fragment's poses with the learned potential PET-MAD (95 atoms): 1,259 s on 16 vCPUs (AMD EPYC).", "a search for a step's saddles with the learned potential PET-MAD (95 atoms): 1,793 s on 16 vCPUs (Intel Xeon).", "rev-vdW-DF2 search for a saddle and its ends in our DFT code, with the learned potential PET-MAD choosing the steps, 2 runs (95 atoms): 473 to 645 s each on 16 vCPUs (AMD EPYC).", "rev-vdW-DF2 relaxation of a slab in our DFT code (84 atoms): 23 s on 16 vCPUs (AMD EPYC).", "rev-vdW-DF2 single point on a slab in our DFT code, with a search for lower electronic states, 3 runs (84 to 95 atoms): 16 to 306 s each on 16 vCPUs (AMD EPYC).", "r²SCAN+rVV10 single point on a slab in our DFT code, with a search for lower electronic states, 2 runs (84 to 95 atoms): 92 to 101 s each on 16 vCPUs (AMD EPYC).", "optB88-vdW single point on a slab in our DFT code, with a search for lower electronic states, 2 runs (84 to 95 atoms): 29 to 58 s each on 16 vCPUs (AMD EPYC).", "RPBE single point on a slab in our DFT code, with a search for lower electronic states, 2 runs (84 to 95 atoms): 41 to 43 s each on 16 vCPUs (AMD EPYC).", "searches for saddles and their ends with a learned potential, and not DFT (95 atoms): 30 s on one shared H100.", "rev-vdW-DF2 force constants of an adsorbate by finite differences in our DFT code, 2 runs (95 atoms): 477 to 542 s each on 16 vCPUs (AMD EPYC)."]}